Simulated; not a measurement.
{"formula": "MgHf4S8", "space_group": "C2/m", "property": "plasma frequency and Fermi velocity", "method": {"name": "r²SCAN", "program": "The DFT code and BoltzTraP2 26.3.1", "known_error": "In our tests on 28 metals, its plasma frequencies missed the measured ones by 13% in the median and were mostly too high, most of all in the magnets Fe and FeSn, at 1.7 and 2.6 times the measured."}, "notes": ["BoltzTraP2 interpolated the bands from 554 irreducible k-points. The sums over the Fermi surface are at 300 K, without spin–orbit coupling. The plasma frequency is Drude's, unscreened. All electrons are taken to have one mean free path λ, which isn't calculated. Correlations that make electrons heavier are left out."], "caution": "The crystal's structure or ground state is in some doubt; see the notes after the results.", "structure": {"cell": {"a": 12.427, "b": 7.2, "c": 8.743, "beta": 134.63}, "sites": [["Mg", "2a", 0, 0, 0], ["Hf", "4h", 0, 0.2575, 0.5], ["Hf", "4i", 0.2637, 0, 0.5224], ["S", "4i", 0.0275, 0, 0.7297], ["S", "4i", 0.4587, 0, 0.2536], ["S", "8j", 0.2124, 0.2427, 0.2567]], "relaxed_in": "r²SCAN", "starting_structure": "a calculated one from the Alexandria database"}, "values": {"plasma_frequency_eV": 3.22, "rms_fermi_velocity_1e5_m_per_s": 5.0, "resistivity_times_mean_free_path_1e-16_ohm_m2": 24.6, "lowest_plasma_frequency_eV": 0.76, "highest_plasma_frequency_eV": 3.97, "resistivity_times_mean_free_path_along_best_axis_1e-16_ohm_m2": 16.0, "resistivity_times_mean_free_path_along_worst_axis_1e-16_ohm_m2": 428}, "ground_state": {"method": "r²SCAN", "program": "dft", "energy_above_hull_meV_per_atom": 11, "magnetic_order": "none"}, "notes_on_the_results": {"notes": ["The plasma frequency is 3.97 eV along a, 3.84 along b and 0.76 normal to the ab plane, with a root mean square of 3.22. On their own k-mesh, these sums have 0.34 states per eV and atom at the Fermi level.", "The resistivity times λ is 16.0 × 10⁻¹⁶ Ω m² along a, 17.5 along b and 428 normal to the ab plane, with a harmonic mean of 24.6.", "The remaining notes are on the crystal's structure and ground state.", "Learned potentials relaxed some other structures of this formula and put them higher, and DFT didn't calculate them, so one may still be lower."]}, "run_times": {"this_property": ["r²SCAN single point with band energies, 5 runs (13 atoms, 180 k-points): from 14 s (bands at 78 k-points) to 31 s (bands at 205 k-points) on 16 vCPUs (AMD EPYC), summing to 2.0 min.", "BoltzTraP2, band interpolation and Boltzmann transport, 3 runs (13 atoms): from 3 s (3 bands, 78 irreducible k-points) to 4 s (4 bands, 554 irreducible k-points) on 4 vCPUs (AMD EPYC), summing to 10 s.", "Together these used 32 vCPU-minutes."]}}